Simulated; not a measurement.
{"formula": "CuGeAsS", "space_group": "R3m", "property": "band gap", "method": {"name": "HSE06, without phonons or spin–orbit coupling, but for the values that name the coupling", "program": "dft", "known_error": "In our tests on 80 compounds of Cu or Ag, HSE06 missed the measured gap by 0.35 eV on average, and was usually too narrow."}, "notes": ["The change that spin–orbit coupling makes to the gap is from HSE06 made self-consistent with it.", "The remaining notes are on the crystal's structure and ground state.", "r²SCAN puts Cu's and Ag's filled d levels too high, so such a compound's gap is typically 0.6 to 1.1 eV too narrow, and can close."], "structure": {"cell": {"a": 3.843, "c": 18.811}, "sites": [["Cu", "3a", 0, 0, 0], ["Ge", "3a", 0, 0, 0.4823], ["As", "3a", 0, 0, 0.8728], ["S", "3a", 0, 0, 0.3642]], "relaxed_in": "r²SCAN", "starting_structure": "a calculated one from the Alexandria database"}, "values": {"band_gap_eV": 0.39, "gap_type": "direct", "valence_top_at": "Γ", "conduction_bottom_at": "Γ", "least_direct_gap_eV": 0.39, "band_gap_with_spin_orbit_eV": 0.39, "least_direct_gap_with_spin_orbit_eV": 0.39}, "ground_state": {"method": "r²SCAN", "program": "dft", "energy_above_hull_meV_per_atom": 0, "band_gap_eV": 0.0, "magnetic_order": "none"}, "run_times": {"this_property": ["HSE06 single point with band energies, 3 runs (4 atoms, 196 k-points): from 29 s (bands at 2 k-points) to 31 s (bands at 3 k-points) on 16 vCPUs (Intel Xeon), summing to 89 s.", "HSE06 single point (4 atoms, 196 k-points): 21 s on 16 vCPUs (AMD EPYC).", "r²SCAN+SOC single point with band energies (4 atoms, 432 k-points, with a search for the band edges): 33 s on 16 vCPUs (AMD EPYC).", "HSE06+SOC single point with band energies, 3 runs (4 atoms, 196 k-points): from 2.4 min to 2.8 min (both of those: bands at 3 k-points) on 16 vCPUs, summing to 7.9 min.", "Together these used 2.8 vCPU-hours."]}}